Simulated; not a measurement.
{"formula": "BAs", "space_group": "F-43m", "property": "point defect", "of": {"defect": "Al on B's site"}, "method": {"name": "r²SCAN supercell at one k-point, searched from several starting structures in PBEsol, corrected for its size, and set against HSE06's band edges, with the energies of the states that are stable or nearly so from a larger supercell of 128 atoms", "program": "VASP 6.6.1, with our DFT code for the band edges and the permittivity, and pydefect 0.10.1 for the correction", "known_error": "This sort of defect wasn't checked systematically, but donors' levels deeper than 0.1 eV were 0.4 eV from measured ones on average, and anion vacancies' 0.6 eV; formation energies were 0.5 eV off for Schottky and Frenkel pairs, nearly all in halides, and a like calculation of neutral oxygen vacancies was 0.8 eV off; those tests had no larger supercell."}, "notes": ["An electron that might trap itself beside it wasn't sought. Only the nearest neighbours are listed, so longer bonds may be left out.", "The remaining notes are on the crystal's structure and ground state.", "The gap in r²SCAN is typically 20 to 30% too narrow, by our tests."], "values": {"host_band_gap_eV": 1.83, "stable_charges": [0], "transition_levels": [], "formation_energy_with_fermi_level_at_valence_band_top_eV": {"0": 2.09}, "formation_energy_with_fermi_level_in_mid_gap_eV": 2.09, "growth_for_these_energies": {"favours_the_defect": "most", "chemical_potentials_from_elements_at_0_K_eV": {"Al": -1.25, "B": -0.24}, "in_equilibrium_with": ["the phases into which the crystal would decompose, in its place", "solid AlAs from the Materials Project"]}}, "structure": {"cell": {"a": 4.784}, "sites": [["B", "4a", 0, 0, 0], ["As", "4c", 0.25, 0.25, 0.25]], "relaxed_in": "r²SCAN", "starting_structure": "a measured one from the Crystallography Open Database"}, "ground_state": {"method": "r²SCAN", "program": "our DFT code", "energy_above_hull_meV_per_atom": 19, "magnetic_order": "none"}, "notes_on_the_results": {"notes": ["Charges from +2 to −2 were calculated, in a supercell of 54 atoms whose images lie 10.1 Å apart. There, at one mean-value k-point, away from Γ, VASP relaxed 13 defect structures with PBEsol, and then, with r²SCAN, the best at each charge that the defect held. A relaxation stops, often at its first step in the second functional, once it is predicted to gain under 4 meV more in the first or 8 meV in the second, and that gain is counted. One that runs out of steps may have up to 50 meV left. The size correction (after Kumagai and Oba) uses a static permittivity of 9.4.", "Aligned by the mean electrostatic potential, HSE06's valence-band top lies 0.30 eV below r²SCAN's, and its conduction-band bottom 0.16 eV above r²SCAN's, whose gap is 1.38 eV with the supercell's settings. Unless it is said below, a deep level stays put while those edges move, so its depth changes by that edge's shift.", "With r²SCAN, VASP also relaxed the states that are stable or nearly so in a larger supercell, of 128 atoms whose images lie 13.5 Å apart, and corrected them likewise. That changed their energies by −0.20 eV at 0. The results include those changes, while the structures and any other state's energy are the first cell's. Counting from the valence-band top, the first cell alone gave no level in the gap. A still larger cell might move the formation energy by up to as much again, either way.", "The defect is neutral at every Fermi level, with no level in the gap.", "At a charge of 0, it has 4 As at 2.26 Å, where B had 4 As at 2.07 Å.", "These energies put the crystal 19 meV per atom above its competing phases of other formulas, which is within the functional's error, so it is taken as level with them, which narrows the chemical potentials' range or fixes them."]}, "run_times": {"this_property": ["Our DFT code, r²SCAN single point (2 atoms, 7×7×7 k-mesh): 3 s on 4 vCPUs (AMD EPYC).", "Our DFT code, HSE06 single point with band energies (2 atoms, 8×8×8 k-mesh, bands at 2 k-points): 8 s on 16 vCPUs (AMD EPYC).", "Our DFT code, r²SCAN single point with band energies (2 atoms, 9×9×9 k-mesh, bands at 4 k-points): 4 s on 4 vCPUs (AMD EPYC).", "Our DFT code, r²SCAN DFPT Γ-point phonons, permittivity and Born charges with their ground state (2 atoms, 7×7×7 k-mesh, 7×7×7 k-mesh for the density and further k-points of its own for the field's response): 9 s on 4 vCPUs (AMD EPYC).", "pydefect, finite-size charge corrections, 12 runs: 2 to 3 s each on 4 vCPUs, summing to 25 s.", "Its runs, timed or not, include those on the perfect crystal, and any on an element, but not those behind its hull of competing phases."]}}